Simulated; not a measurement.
{"formula": "La6Mg22Al", "space_group": "Fm-3m", "property": "a calculation that gave no result", "of": {"calculation": "the Boltzmann equation for a metal", "settings": {"spin-orbit": false, "functional": "r2SCAN"}}, "method": {"name": "An attempt at harmonic phonons and their coupling to the electrons by linear response in r²SCAN, without spin–orbit coupling, and then at the Boltzmann equation", "program": "dft"}, "structure": {"cell": {"a": 14.513}, "sites": [["La", "24e", 0.3001, 0, 0], ["Mg", "24d", 0, 0.25, 0.25], ["Mg", "32f", 0.1193, 0.1193, 0.1193], ["Mg", "32f", 0.3275, 0.3275, 0.3275], ["Al", "4a", 0, 0, 0]], "relaxed_in": "r²SCAN", "starting_structure": "a calculated one from the Materials Project"}, "ground_state": {"method": "r²SCAN", "program": "dft", "energy_above_hull_meV_per_atom": 49, "magnetic_order": "none"}, "notes_on_the_results": {"notes": ["It was stopped before it finished."]}, "run_times": {"this_calculation": ["r²SCAN single point (29 atoms, 16 k-points): 9 s on 4 vCPUs (AMD EPYC).", "r²SCAN single point (29 atoms, 5×5×5 k-mesh): 6 s on 16 vCPUs (AMD EPYC).", "r²SCAN relaxation (29 atoms, 4×4×4 k-mesh, 2 steps): 16 s on 16 vCPUs (Intel Xeon).", "r²SCAN DFPT electron–phonon coupling with its ground state, Boltzmann resistivity and Eliashberg equations, unfinished (29 atoms, 32 k-points, 4-point q-mesh): 20 h on 60 vCPUs (Intel Xeon).", "Together these used 1200 vCPU-hours."]}}